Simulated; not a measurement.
{"formula": "Sc1.8In0.2Si2O7", "space_group": "C2/m", "property": "random alloy", "of": {"alloy": "(Sc1-xInx)2Si2O7", "x": 0.1}, "method": {"name": "r²SCAN on a special quasirandom cell of 110 atoms, at 0 K and without the entropy of mixing; the gap is HSE06's without spin–orbit coupling, self-consistent on one k-point, plus what a dense mesh adds in the end members, and with degenerate band edges averaged", "program": "The DFT code, and icet 4.0 for the arrangement"}, "notes": ["A point with no name holds a band edge of an end member, and in the alloy may lie on a valley's slope.", "In our tests two codes' mixing energies differed by up to 1.3 meV per atom, which here would be 0.08 eV in the interaction parameter.", "The cell holds only 2 In atoms, so it is a rough stand-in for a random alloy, above all for the bowing.", "The distances are means over each shared site's 6 nearest atoms.", "Our list of phases has no other structure of this formula, so none was compared.", "Coordinates of k are in the reciprocal axes of the conventional cell."], "structure": {"cell": {"a": 6.529, "b": 8.513, "c": 4.691, "beta": 102.8}, "sites": [[{"Sc": 0.9, "In": 0.1}, "4g", 0, 0.3095, 0], ["Si", "4i", 0.2235, 0, 0.4082], ["O", "2c", 0, 0, 0.5], ["O", "4i", 0.3934, 0, 0.7201], ["O", "8j", 0.2358, 0.1573, 0.2137]], "relaxed_in": "r²SCAN", "starting_structure": "one between the relaxed Sc2Si2O7 and In2Si2O7, both begun in the structure of Sc2Si2O7, which is a measured one from the Crystallography Open Database"}, "values": {"band_gap_eV": 6.31, "band_gap_with_spin_orbit_eV": 6.31, "gap_type": "direct", "valence_top_at": "Γ", "conduction_bottom_at": "Γ", "gaps_to_the_conduction_edge_at_other_points_eV": {"zone-boundary point k = (0, 1, 0)": 6.42, "near k = (0.68, 0, −0.45)": 6.89}, "bowing_at_this_x_eV": 3.11, "end_members_gaps_in_this_structure_eV": {"Sc2Si2O7": 6.39, "In2Si2O7": 4.72}, "mixing_energy_meV_per_atom": 0.9, "interaction_parameter_eV_per_shared_site": 0.053, "formation_energy_eV_per_atom": -3.347, "density_g_per_cm3": 3.55, "volume_Å3_per_atom": 11.56, "volume_above_vegards_law_percent": 0.0, "mean_nearest_neighbour_distances_Å": {"Sc–O": 2.13, "In–O": 2.17}}, "ground_state": {"method": "r²SCAN", "program": "dft", "energy_above_hull_meV_per_atom": 1}, "notes_on_the_results": {"notes": ["The bowing is of the gap at Γ, which is 6.79 eV in Sc2Si2O7 and 4.79 in In2Si2O7.", "The structure is the supercell's average, in Sc2Si2O7's symmetry, and the atoms lie up to 0.06 Å from its sites. A learned potential took the relaxation's first steps, and DFT finished it.", "The formation energy is relative to hcp Sc (ferromagnetic in r²SCAN, unlike the real metal; the moments lower it by about 40 meV per atom), tetragonal In, diamond Si and O₂ molecules."], "on_the_method": {"known_error": "In our tests on 19 crystals other than halides to which it gave over 6 eV, HSE06 missed the measured gap, mostly an edge of absorption, by 0.65 eV on average, and was usually too narrow."}}, "run_times": {"this_property": ["r²SCAN single point, 7 runs (11 atoms): from 7 s (80 k-points, spin-polarised) to 17 s (288 k-points) on 4 vCPUs, summing to 83 s.", "r²SCAN relaxation, 4 runs (11 atoms): from 7 s (48 k-points, 2 steps) to 13 s (60 k-points, 7 steps) on 4 vCPUs, summing to 41 s.", "r²SCAN relaxation (110 atoms, 2×2×2 k-mesh, 4 steps): 44 s on 16 vCPUs (AMD EPYC).", "r²SCAN single point with band energies, 5 runs (11 atoms): from 3 s (80 k-points, bands at 11 k-points) to 14 s (80 k-points, bands at 145 k-points) on 4 vCPUs, summing to 42 s.", "r²SCAN single point with band energies, 2 runs: 6 s (11 atoms, 80 k-points, bands at 148 k-points) and 26 s (110 atoms, 1 k-point, bands at 8 k-points) on 16 vCPUs (AMD EPYC).", "The learned potential PET-MAD, first guess at the structure, which DFT may not use (11 atoms): 16 s on 4 vCPUs (AMD EPYC).", "The learned potential PET-MAD, relaxations of the shaken end members, with the choice of their supercell (110 atoms): 80 s on 4 vCPUs (AMD EPYC).", "HSE06 single point with band energies, 4 runs (11 atoms, bands at 6 k-points): from 10 s (48 k-points) to 16 s (10 k-points) on 16 vCPUs (AMD EPYC), summing to 53 s.", "icet and the learned potential PET-MAD, search for a special quasirandom structure, and its relaxation to start DFT from (110 atoms): 61 s on 4 vCPUs (AMD EPYC).", "r²SCAN+SOC single point with band energies, 2 runs (11 atoms, 10 k-points, bands at 6 k-points): 13 to 14 s each on 4 vCPUs (AMD EPYC).", "HSE06 single point with unfolded bands (110 atoms, 1 k-point, bands at 6 k-points): 26 min on 16 vCPUs (AMD EPYC).", "Together these used 8.0 vCPU-hours.", "Its runs, timed or not, include those on its pure end members."]}}